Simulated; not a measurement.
{"formula": "Ba2FeGe2O7", "space_group": "P-42_1m", "property": "Raman spectrum", "method": {"name": "harmonic modes at Γ, from force constants by displacements in r²SCAN+U, and Born charges and Raman tensors by perturbation theory in PBEsol, with Placzek's formula for a powder's areas at 532 nm and 300 K, off resonance", "program": "The DFT code, with our own scripts for the modes, their symmetries and their areas", "known_error": "In our tests on 11 magnets with a gap, ten of them with a U, half of 62 measured Raman lines were met within 1.2%, and nine in ten within 3.8%."}, "notes": ["Strongest means of largest area. Widths aren't calculated, and a narrow line may stand taller.", "At third order the DFT code takes a magnet only in a GGA without a U, whose gap is usually far too narrow, and the response may then be several times too large.", "Only a few kinds of bond are examined in naming a mode's motion, so it may also stretch others.", "Scattering by magnons is left out.", "The remaining notes are on the crystal's structure and ground state.", "In our tests on oxides, the gap in r²SCAN with a U missed measured ones by 0.5 eV on average, and was about as often too wide as too narrow.", "r²SCAN+U can choose the wrong magnetic order, or give one to a crystal that really has none."], "caution": "Some of these results are doubtful; see the notes after them.", "values": {"lines_allowed_by_symmetry": 45, "strongest_line_cm-1": null, "strongest_line_percent_of_area": null, "strongest_line_efficiency_1e-9_per_cm_per_sr": null, "total_efficiency_1e-9_per_cm_per_sr": null, "lines": [{"frequency_cm-1": 51, "symmetry": "B1", "area_percent_of_strongest": null, "kinetic_energy_and_motion": "Ba 91%"}, {"frequency_cm-1": 61, "symmetry": "E", "area_percent_of_strongest": null, "kinetic_energy_and_motion": "Ba 53%, O 29%"}, {"frequency_cm-1": 87, "symmetry": "E", "area_percent_of_strongest": null, "kinetic_energy_and_motion": "Ba 63%, Ge 18%"}, {"frequency_cm-1": 89, "symmetry": "A1", "area_percent_of_strongest": null, "kinetic_energy_and_motion": "Ba 98%"}, {"frequency_cm-1": 100, "symmetry": "E", "area_percent_of_strongest": null, "kinetic_energy_and_motion": "Ba 47%, O 21%, Ge 20%"}, {"frequency_cm-1": 103, "symmetry": "B1", "area_percent_of_strongest": null, "kinetic_energy_and_motion": "Fe 72%"}, {"frequency_cm-1": 103, "symmetry": "A1", "area_percent_of_strongest": null, "kinetic_energy_and_motion": "Ba 84%"}, {"frequency_cm-1": 110, "symmetry": "E", "area_percent_of_strongest": null, "kinetic_energy_and_motion": "Ba 41%, Ge 31%, Fe 16%"}, {"frequency_cm-1": 119, "symmetry": "B2", "area_percent_of_strongest": null, "kinetic_energy_and_motion": "Fe 64%, Ba 27%"}, {"frequency_cm-1": 120, "symmetry": "B1", "area_percent_of_strongest": null, "kinetic_energy_and_motion": "O 58%, Ge 32%"}, {"frequency_cm-1": 137, "symmetry": "A1", "area_percent_of_strongest": null, "kinetic_energy_and_motion": "Ge 60%, O 36%; shifts Ge₂O₇ groups"}, {"frequency_cm-1": 141, "symmetry": "B2", "area_percent_of_strongest": null, "kinetic_energy_and_motion": "Ba 60%, Fe 16%, Ge 15%"}, {"frequency_cm-1": 143, "symmetry": "E", "area_percent_of_strongest": null, "kinetic_energy_and_motion": "O 69%; bends Ge₂O₇ groups"}, {"frequency_cm-1": 150, "symmetry": "B2", "area_percent_of_strongest": null, "kinetic_energy_and_motion": "Ba 62%, Ge 19%, O 18%"}, {"frequency_cm-1": 150, "symmetry": "E", "area_percent_of_strongest": null, "kinetic_energy_and_motion": "Ge 39%, O 33%, Ba 27%; turns Ge₂O₇ groups"}, {"frequency_cm-1": 177, "symmetry": "E", "area_percent_of_strongest": null, "kinetic_energy_and_motion": "O 58%, Fe 29%"}, {"frequency_cm-1": 197, "symmetry": "A1", "area_percent_of_strongest": null, "kinetic_energy_and_motion": "O 53%, Ge 34%; bends Ge₂O₇ groups"}, {"frequency_cm-1": 213, "symmetry": "B1", "area_percent_of_strongest": null, "kinetic_energy_and_motion": "O 99%; bends Ge₂O₇ groups"}, {"frequency_cm-1": 220, "symmetry": "B2", "area_percent_of_strongest": null, "kinetic_energy_and_motion": "O 50%, Ge 49%; bends Ge₂O₇ groups"}, {"frequency_cm-1": 220, "symmetry": "E", "area_percent_of_strongest": null, "kinetic_energy_and_motion": "Fe 60%, O 23%"}, {"frequency_cm-1": 236, "symmetry": "A1", "area_percent_of_strongest": null, "kinetic_energy_and_motion": "O 98%; bends Ge₂O₇ groups"}, {"frequency_cm-1": 248, "symmetry": "E", "area_percent_of_strongest": null, "kinetic_energy_and_motion": "O 88%; bends Ge₂O₇ groups"}, {"frequency_cm-1": 267, "symmetry": "B2", "area_percent_of_strongest": null, "kinetic_energy_and_motion": "O 85%; bends Ge₂O₇ groups"}, {"frequency_cm-1": 268, "symmetry": "E", "area_percent_of_strongest": null, "kinetic_energy_and_motion": "O 73%, Fe 22%; bends Ge₂O₇ groups"}, {"frequency_cm-1": 297, "symmetry": "B1", "area_percent_of_strongest": null, "kinetic_energy_and_motion": "O 65%, Ge 34%; bends Ge₂O₇ groups"}, {"frequency_cm-1": 307, "symmetry": "E", "area_percent_of_strongest": null, "kinetic_energy_and_motion": "O 75%, Ge 24%; bends Ge₂O₇ groups"}, {"frequency_cm-1": 344, "symmetry": "B1", "area_percent_of_strongest": null, "kinetic_energy_and_motion": "O 82%; bends Ge₂O₇ groups"}, {"frequency_cm-1": 359, "symmetry": "A1", "area_percent_of_strongest": null, "kinetic_energy_and_motion": "O 68%, Ge 32%; bends Ge₂O₇ groups"}, {"frequency_cm-1": 388, "symmetry": "E", "area_percent_of_strongest": null, "kinetic_energy_and_motion": "O 92%; bends Ge₂O₇ groups"}, {"frequency_cm-1": 391, "symmetry": "B2", "area_percent_of_strongest": null, "kinetic_energy_and_motion": "O 91%; bends Ge₂O₇ groups"}, {"frequency_cm-1": 414, "symmetry": "E", "area_percent_of_strongest": null, "kinetic_energy_and_motion": "O 69%, Fe 19%; stretches Fe–O"}, {"frequency_cm-1": 435, "symmetry": "A1", "area_percent_of_strongest": null, "kinetic_energy_and_motion": "O 81%, Ge 19%"}, {"frequency_cm-1": 439, "symmetry": "B2", "area_percent_of_strongest": null, "kinetic_energy_and_motion": "O 72%, Ge 24%; bends Ge₂O₇ groups"}, {"frequency_cm-1": 463, "symmetry": "E", "area_percent_of_strongest": null, "kinetic_energy_and_motion": "O 76%; bends Ge₂O₇ groups"}, {"frequency_cm-1": 483, "symmetry": "B2", "area_percent_of_strongest": null, "kinetic_energy_and_motion": "O 72%, Ge 27%; stretches Ge–O symmetrically"}, {"frequency_cm-1": 493, "symmetry": "A1", "area_percent_of_strongest": null, "kinetic_energy_and_motion": "O 78%, Ge 22%; stretches Ge–O symmetrically"}, {"frequency_cm-1": 698, "symmetry": "E", "area_percent_of_strongest": null, "kinetic_energy_and_motion": "O 91%; stretches Ge–O"}, {"frequency_cm-1": 704, "symmetry": "E", "area_percent_of_strongest": null, "kinetic_energy_and_motion": "O 82%, Ge 18%; stretches Ge–O antisymmetrically"}, {"frequency_cm-1": 709, "symmetry": "B1", "area_percent_of_strongest": null, "kinetic_energy_and_motion": "O 84%, Ge 16%; stretches Ge–O antisymmetrically"}, {"frequency_cm-1": 758, "symmetry": "B2", "area_percent_of_strongest": null, "kinetic_energy_and_motion": "O 95%; stretches Ge–O symmetrically"}, {"frequency_cm-1": 759, "symmetry": "E", "area_percent_of_strongest": null, "kinetic_energy_and_motion": "O 82%, Ge 18%; stretches Ge–O antisymmetrically"}, {"frequency_cm-1": 761, "symmetry": "B2", "area_percent_of_strongest": null, "kinetic_energy_and_motion": "O 80%, Ge 20%; stretches Ge–O antisymmetrically"}, {"frequency_cm-1": 763, "symmetry": "A1", "area_percent_of_strongest": null, "kinetic_energy_and_motion": "O 95%; stretches Ge–O symmetrically"}, {"frequency_cm-1": 779, "symmetry": "A1", "area_percent_of_strongest": null, "kinetic_energy_and_motion": "O 82%, Ge 18%; stretches Ge–O antisymmetrically"}, {"frequency_cm-1": 836, "symmetry": "E", "area_percent_of_strongest": null, "kinetic_energy_and_motion": "O 96%; stretches Ge–O antisymmetrically"}], "optical_modes_by_where_symmetry_allows_them": {"Raman": "10A1 + 7B1", "Raman and infrared": "10B2 + 18E", "neither Raman nor infrared": "6A2"}, "mean_electronic_permittivity_in_PBEsol": null}, "structure": {"cell": {"a": 8.516, "c": 5.493}, "sites": [["Ba", "4e", 0.1662, 0.6662, 0.4921], ["Fe", "2a", 0, 0, 0], ["Ge", "4e", 0.3615, 0.8615, 0.0351], ["O", "2c", 0, 0.5, 0.8419], ["O", "4e", 0.3642, 0.8642, 0.7209], ["O", "8f", 0.0793, 0.1879, 0.8187]], "relaxed_in": "r²SCAN+U (U = 2.5 eV on Fe)", "starting_structure": "a calculated one from the Materials Project"}, "ground_state": {"method": "r²SCAN+U", "program": "dft", "energy_above_hull_meV_per_atom": 0, "magnetic_order": "antiferromagnetic"}, "notes_on_the_results": {"notes": ["Those differ slightly, which adds to the error of any difference between the runs, and can by itself fail a check.", "The program's own bound on the numerical error of the Raman tensors, in PBEsol, stayed over a quarter of their largest entry on the meshes that were tried. So the lines' areas, the permittivity and any longitudinal frequency are unsettled, and nothing that rests on them counts as a value.", "By the unsettled areas, the line of largest area, at 763 cm⁻¹ and of symmetry A1, has an efficiency of 8416 × 10⁻⁹ per cm and steradian, and 49% of the area of all the transverse lines. Together, they have 17331 × 10⁻⁹ per cm and steradian.", "The line at 779 cm⁻¹ is 68% as strong as the strongest, so the calculation's error could make them change places.", "In the vibration at 763 cm⁻¹, with the largest move of an atom taken as 0.1 Å, the first-order changes of length include −0.01 to +0.11 Å for Ge–O (1.73 to 1.80 Å long, and changing most at 1.73), −0.05 Å for Fe–O (2.00 Å long) and −0.05 to 0.00 Å for Ba–O (2.70 to 3.02 Å long, and changing most at 2.70).", "For the three strongest lines by the unsettled areas, the sites with at least 15% of the kinetic energy are: O2 (50%) and O3 (44%) in the A1 line at 763 cm⁻¹; O3 (48%), O2 (34%) and Ge (18%) in the A1 line at 779 cm⁻¹; O3 (83%) in the B2 line at 758 cm⁻¹. An element's sites are numbered in the structure's order.", "The Raman tensors hadn't settled with the k-points and the real-space grids. The DFT code bounds their error by 31% of the largest entry, and a strength goes as their square.", "With a least direct gap of only 0.37 eV in PBEsol, the Raman strengths are rough, and in our test a gap of 1.2 eV gave ZnO the wrong strongest line. They grow fast as a gap narrows, so any error in the gap shows in them, and a laser of 2.33 eV that is near the real gap, or above it, gives other strengths, by resonance.", "Polar modes are given at their transverse frequencies, with only the Raman area that is scattered within about 15 cm⁻¹ of those. Their longitudinal and oblique waves scatter at other frequencies, up to 843 cm⁻¹, and are left out of the lines, the total and the shares.", "A separate calculation of its harmonic spectrum, by frozen waves, found no imaginary mode at its own wavevectors.", "The remaining notes are on the crystal's structure and ground state.", "The lowest calculated mixture of competing phases rests on the fitted energy of Fe, with which that metal's compounds are usually off by 0.1 eV for each of its atoms, and seldom by over 0.3. Alloys and other metal-rich compounds of Fe are left out in r²SCAN+U, and one of them might lower the mixture."]}, "run_times": {"this_property": ["r²SCAN+U finite-difference Γ-point phonons with their ground state (24 atoms, 54 k-points, spin-polarised): 43 min on 16 vCPUs (AMD EPYC).", "PBEsol single point (24 atoms, 24 k-points, spin-polarised): 14 s on 4 vCPUs (AMD EPYC).", "PBEsol DFPT Raman tensors and χ⁽²⁾ with their ground state (24 atoms, 45 k-points, 96-point k-mesh for the field's response in a reduced basis, spin-polarised): 21 min on 16 vCPUs (Intel Xeon).", "PBEsol DFPT Raman tensors and χ⁽²⁾ with their ground state, stopped by an error (24 atoms, 96 k-points, spin-polarised): 14 min on 16 vCPUs (AMD EPYC).", "PBEsol single point, 2 runs (24 atoms, spin-polarised): 35 s (24 k-points) and 55 s (54 k-points) on 4 vCPUs (AMD EPYC).", "PBEsol single point (24 atoms, 90 k-points, spin-polarised): 35 s on 16 vCPUs (Intel Xeon).", "PBEsol DFPT permittivity and Born charges with their ground state (24 atoms, 54 k-points, 96-point k-mesh for the field's response in a reduced basis, spin-polarised): 6.0 min on 16 vCPUs (AMD EPYC).", "PBEsol single point with band energies, 2 runs (24 atoms, 90 k-points, spin-polarised): 48 s (bands at 70 k-points) and 57 s (bands at 45 k-points) on 16 vCPUs (AMD EPYC).", "Together these used 23 vCPU-hours."]}}